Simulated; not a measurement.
{"formula": "Sc6GeSe5", "space_group": "C2/m", "property": "electric field gradients and quadrupole couplings", "method": {"name": "r²SCAN", "program": "dft", "known_error": "In our tests on 74 crystals, 83 quadrupole couplings of various elements lay typically 10% from the measured ones, and within 25% four times in five, though small ones can be far off."}, "notes": ["The gradients are for atoms at rest. Vzz is the tensor's principal value of largest size. A coupling is the size of eQVzz/h, for the isotope's tabulated quadrupole moment Q (Stone, IAEA, INDC(NDS)-0833, 2021). A site's number counts its element's sites in the structure's order."], "caution": "Some of these results are doubtful; see the notes after them.", "values": {"sites": {"Sc1": {"Vzz_1e21_V_per_m2": -2.05, "asymmetry": 0.01, "Vzz_axis": "along its bonds to Ge and Se", "isotope": "45Sc", "quadrupole_coupling_size_MHz": 10.9, "highest_NQR_line_MHz": 2.34}, "Sc2": {"Vzz_1e21_V_per_m2": -2.02, "asymmetry": 0.06, "Vzz_axis": "along its bonds to Ge and Se", "isotope": "45Sc", "quadrupole_coupling_size_MHz": 10.8, "highest_NQR_line_MHz": 2.3}, "Ge": {"Vzz_1e21_V_per_m2": 0.25, "asymmetry": 0.86, "isotope": "73Ge", "quadrupole_coupling_size_MHz": 1.16, "highest_NQR_line_MHz": 0.182}, "Se1": {"Vzz_1e21_V_per_m2": 2.74, "asymmetry": 0.04}, "Se2": {"Vzz_1e21_V_per_m2": 0.23, "asymmetry": 0.48}, "Se3": {"Vzz_1e21_V_per_m2": -1.65, "asymmetry": 0.17}}}, "structure": {"cell": {"a": 6.708, "b": 11.624, "c": 6.71, "beta": 109.44}, "sites": [["Sc", "4i", 0.2393, 0, 0.7583], ["Sc", "8j", 0.2404, 0.1602, 0.2417], ["Ge", "2a", 0, 0, 0], ["Se", "2d", 0, 0.5, 0.5], ["Se", "4g", 0, 0.3338, 0], ["Se", "4h", 0, 0.1699, 0.5]], "relaxed_in": "r²SCAN", "starting_structure": "a calculated one from the Alexandria database"}, "ground_state": {"method": "r²SCAN", "program": "dft", "energy_above_hull_meV_per_atom": 0, "magnetic_order": "none"}, "notes_on_the_results": {"notes": ["At Ge, Se1, Se2 and Se3, a coarser mesh of k-points may change the gradient by up to a quarter, or by 0.04 × 10²¹ V/m² where it is small.", "Where the asymmetry is near 1, Vzz's sign and axis say little."]}, "run_times": {"this_property": ["r²SCAN single point with electric field gradients, 2 runs (12 atoms): 15 s (420 k-points) and 28 s (900 k-points) on 16 vCPUs (AMD EPYC)."]}}